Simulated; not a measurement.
{"formula": "RaSc2Si3O10", "space_group": "P2_1/m", "property": "electric field gradients and quadrupole couplings", "method": {"name": "r²SCAN", "program": "dft", "known_error": "In our tests on 74 crystals, 83 quadrupole couplings of various elements lay typically 10% from the measured ones, and within 25% four times in five, though small ones can be far off."}, "notes": ["The gradients are for atoms at rest. Vzz is the tensor's principal value of largest size. A coupling is the size of eQVzz/h, for the isotope's tabulated quadrupole moment Q (Stone, IAEA, INDC(NDS)-0833, 2021). A site's number counts its element's sites in the structure's order.", "We haven't compared a gradient at Ra with measurement, so the known error doesn't cover it.", "The values leave out spin–orbit coupling.", "The remaining notes are on the crystal's structure and ground state.", "Nearly all the compounds of Ra from which the hull is built are copies of like elements' compounds, so a missing competing phase is likelier than usual.", "The gap in r²SCAN is typically 20 to 30% too narrow, by our tests."], "caution": "Some of these results are doubtful; see the notes after them.", "values": {"sites": {"Ra": {"Vzz_1e21_V_per_m2": 29.5, "asymmetry": 0.22}, "Sc": {"Vzz_1e21_V_per_m2": 2.35, "asymmetry": 0.92, "Vzz_axis": "towards a neighbouring O", "isotope": "45Sc", "quadrupole_coupling_size_MHz": 12.5, "highest_NQR_line_MHz": 2.44}, "Si1": {"Vzz_1e21_V_per_m2": -2.09, "asymmetry": 0.73}, "Si2": {"Vzz_1e21_V_per_m2": 3.18, "asymmetry": 0.62}, "O1": {"Vzz_1e21_V_per_m2": 4.29, "asymmetry": 0.52, "isotope": "17O", "quadrupole_coupling_size_MHz": 2.65, "highest_NQR_line_MHz": 0.76}, "O2": {"Vzz_1e21_V_per_m2": 4.76, "asymmetry": 0.05, "isotope": "17O", "quadrupole_coupling_size_MHz": 2.94, "highest_NQR_line_MHz": 0.883}, "O3": {"Vzz_1e21_V_per_m2": 4.31, "asymmetry": 0.4, "isotope": "17O", "quadrupole_coupling_size_MHz": 2.67, "highest_NQR_line_MHz": 0.777}, "O4": {"Vzz_1e21_V_per_m2": 4.92, "asymmetry": 0.2, "isotope": "17O", "quadrupole_coupling_size_MHz": 3.05, "highest_NQR_line_MHz": 0.907}, "O5": {"Vzz_1e21_V_per_m2": 4.97, "asymmetry": 0.36, "isotope": "17O", "quadrupole_coupling_size_MHz": 3.08, "highest_NQR_line_MHz": 0.901}, "O6": {"Vzz_1e21_V_per_m2": 7.68, "asymmetry": 0.41, "isotope": "17O", "quadrupole_coupling_size_MHz": 4.75, "highest_NQR_line_MHz": 1.38}}}, "structure": {"cell": {"a": 5.305, "b": 12.046, "c": 6.641, "beta": 107.67}, "sites": [["Ra", "2e", 0.2365, 0.25, 0.4636], ["Sc", "4f", 0.1509, 0.6016, 0.1789], ["Si", "2e", 0.4302, 0.25, 0.0049], ["Si", "4f", 0.3031, 0.5538, 0.7148], ["O", "2e", 0.1248, 0.25, 0.8584], ["O", "2e", 0.6562, 0.25, 0.8872], ["O", "4f", 0.0968, 0.5432, 0.8555], ["O", "4f", 0.1561, 0.6099, 0.4879], ["O", "4f", 0.4597, 0.0591, 0.7071], ["O", "4f", 0.4645, 0.1429, 0.16]], "relaxed_in": "r²SCAN", "starting_structure": "a guess, made by putting other elements into another crystal's structure, with its cell estimated from like compounds, by learned potentials and a fit to DFT's volumes"}, "ground_state": {"method": "r²SCAN", "program": "dft", "energy_above_hull_meV_per_atom": 0, "magnetic_order": "none"}, "notes_on_the_results": {"notes": ["Where the asymmetry is near 1, Vzz's sign and axis say little."]}, "run_times": {"this_property": ["r²SCAN single point with electric field gradients (32 atoms, 96 k-points): 28 s on 16 vCPUs (Intel Xeon)."]}}